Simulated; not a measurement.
{"material": "amorphous SiO₂/largely crystalline HfO₂ with an oxide layer of 75% Sr and 25% Y", "family": "dipole layers between amorphous silica and largely crystalline hafnia", "design": {"dopant": "Y", "codopant": "Sr", "share": 75}, "added_cations_1e14_per_cm2": {"Sr": 5.44, "Y": 1.81}, "method": "Learned potentials made this structure. NEP89 quenched the two films, and PET-MAD relaxed them, and then, with every mass set to 25 u, melted the middle of the stack at 5000 K, held it at 3200 K for 4.5 ps, cooled it to 1400 K in 9 ps and then to 100 K, and relaxed it. r²SCAN at 500 eV (PAW, Γ point, dipole correction) then relaxed it for up to 12 steps, towards 0.12 eV/Å. Atoms tagged 0 stayed where the potentials put them, and those tagged 2 moved as one body. The undoped stacks' and crystalline oxides' values were calculated beforehand in the DFT code, with the same PAW files. A threshold shift is the vacuum step of a blank, which is the same stack with a layer of HfO₂, less this stack's.", "check_against_measurements": "This method missed its check: for six elements, differences between mean shifts were 0.32 V off, where 0.25 was allowed and predicting no change gives 0.44. That supports a large change's direction, and not its size. The other quantities are unchecked. Measured with Sr alone, in other stacks: the most negative of five caps of unknown dose (Kirsch et al., Applied Physics Letters, 2008), whose shifts were 0.25 to 0.6 V in size (Sivasubramani et al., VLSI Symposium 2007). Measured with Y alone, in other stacks: −0.14 V for 0.1 nm of its oxide, and −0.22 V for 0.7 nm (Zheng et al., IEEE Transactions on Electron Devices, 2022).", "limits": "There is no silicon channel, gate metal or fixed charge, and the layer was put at the interface by hand. The potentials have no explicit long-range electrostatics. PET-MAD's energies favour large dipoles more than r²SCAN's do, so it probably exaggerates differences between layers. The slab's free faces can set its gap. The melt's height is fixed by an assumed volume for each oxide, which the added thickness mostly repeats.", "note": "This is one small glass. Its step scatters from glass to glass by 0.6 to 1.2 V, depending on the layer, so only the mean of many is a prediction. A state's shares are as the DFT code divides it among the atoms, and another division would give other shares.", "zero_of_the_shifts": "The blank only adds HfO₂ to HfO₂, which should shift nothing, yet its vacuum step lies 0.26 ± 0.05 V from that of the stack with no layer, for an unknown cause. So the zero of these shifts is unsure by about that much, and those from the blank were mostly more negative than the measured ones.", "threshold_shift_of_all_cells_V": {"mean": -1.021, "standard_error": 0.069, "cells": 126, "mean_from_the_stack_with_no_layer": -0.76}, "r2SCAN": {"vacuum_step_hafnia_less_silica_eV": 0.131, "slab_gap_eV": 3.651, "highest_filled_state_shares": {"Si": 0.01, "O": 0.94, "Hf": 0.04, "Sr": 0.01, "Y": 0.0}, "lowest_empty_state_shares": {"Si": 0.24, "O": 0.7, "Hf": 0.01, "Sr": 0.05, "Y": 0.01}, "threshold_shift_V": -1.523, "largest_force_left_eV_per_angstrom": 0.072, "dopants": {"Sr": {"effective_coordination_number": 5.14, "oxygen_bond_angstrom": 2.535, "share_of_its_oxygens_on_Si": 0.59, "share_of_its_oxygens_on_Hf": 0.48}, "Y": {"effective_coordination_number": 5.42, "oxygen_bond_angstrom": 2.309, "share_of_its_oxygens_on_Si": 0.33, "share_of_its_oxygens_on_Hf": 0.75}}, "Si_O_Si_bridges": 43, "oxygens_on_one_Si": 10, "O_O_bonds": 0}, "structure_from_the_learned_potentials": {"cell_angstrom": [10.5, 10.5, 29.0], "elements": "Si O O O O O O O O O Si Si O Si O O O O O Si O O Si Si Si O O Si O O O O O Si Si Si Si O O O Si O Si O O Si O Si O O O O O O O Si Si O O Si O Si Si O O Si O O O O O Si Hf Hf O Hf Hf O O O Hf O Hf O O O O O O O O O O O Hf Hf O O O O O O O O O O O Hf O O O Hf O Hf Hf O Hf O O Hf O Hf Hf O O Hf O O Hf O O Hf Hf O Hf O O O Hf O Hf O O Hf O Sr O O O O O Sr O Sr Sr Y O O Sr Sr Y", "tags": "01001000000011111010000110011010001111010101011010101011001001100001111011121212221222222221112211222112122112121211121212221112211121211112122111111111111111111", "positions_angstrom": [[1.001, 0.464, 6.235], [0.632, 9.41, 10.261], [0.733, 9.462, 5.608], [10.414, 1.648, 5.894], [3.406, 8.344, 12.142], [9.079, 9.995, 8.572], [3.467, 5.588, 7.447], [7.79, 6.24, 5.247], [2.524, 7.428, 5.622], [0.857, 7.606, 7.56], [3.625, 1.691, 6.699], [9.263, 5.832, 5.83], [9.596, 2.528, 12.502], [4.475, 9.553, 12.062], [7.551, 2.08, 14.245], [7.378, 3.935, 12.412], [7.051, 6.422, 11.6], [1.061, 4.887, 7.796], [1.509, 0.03, 12.56], [0.24, 6.236, 8.19], [2.949, 3.075, 7.185], [9.174, 3.035, 7.926], [0.988, 7.881, 5.957], [6.903, 4.866, 11.176], [0.398, 5.418, 11.111], [4.939, 6.402, 5.299], [7.831, 2.153, 5.869], [9.705, 2.518, 10.871], [0.26, 6.419, 9.772], [4.55, 7.909, 7.379], [4.888, 2.142, 9.907], [6.599, 3.22, 7.926], [0.977, 0.293, 7.841], [2.572, 4.368, 8.06], [8.447, 3.223, 13.522], [0.033, 0.009, 9.189], [10.125, 6.956, 13.379], [7.596, 8.815, 10.322], [10.41, 6.859, 5.237], [5.903, 8.671, 12.13], [3.802, 6.824, 6.414], [8.221, 2.397, 10.172], [9.294, 2.764, 6.303], [7.716, 4.77, 9.742], [5.089, 1.95, 6.031], [6.528, 7.782, 10.951], [3.054, 4.112, 9.566], [7.906, 3.385, 8.904], [3.484, 3.037, 11.999], [3.947, 0.714, 7.932], [4.704, 0.176, 13.155], [9.305, 6.053, 7.454], [0.032, 1.362, 10.098], [6.349, 5.993, 7.409], [1.878, 5.73, 11.629], [4.133, 3.429, 10.621], [7.565, 9.588, 8.903], [6.233, 4.165, 5.472], [9.34, 9.958, 12.286], [6.339, 5.727, 5.802], [6.504, 0.295, 8.677], [4.951, 0.668, 9.251], [0.355, 9.604, 12.03], [2.498, 0.951, 5.787], [7.126, 8.416, 7.884], [6.422, 2.822, 6.34], [9.533, 4.225, 5.577], [0.018, 3.919, 10.583], [5.518, 7.334, 9.703], [5.345, 4.514, 10.872], [4.454, 10.073, 10.389], [5.906, 7.376, 8.114], [1.761, 0.261, 19.466], [5.048, 5.369, 19.282], [6.714, 7.627, 15.297], [8.769, 7.068, 23.334], [5.124, 8.878, 19.387], [1.765, 8.323, 21.75], [9.961, 7.074, 19.372], [1.769, 0.348, 21.944], [3.518, 9.735, 22.234], [5.268, 8.323, 21.752], [8.852, 5.351, 18.988], [0.021, 5.919, 23.758], [3.518, 3.112, 23.705], [8.768, 5.596, 21.948], [0.018, 8.358, 23.706], [5.266, 3.072, 21.748], [7.014, 3.111, 23.704], [7.018, 8.361, 23.709], [3.519, 0.672, 23.758], [3.746, 7.588, 15.143], [3.469, 4.424, 20.12], [5.265, 4.664, 15.398], [3.518, 4.484, 22.233], [0.018, 9.733, 22.236], [0.642, 8.04, 12.643], [0.459, 1.838, 19.581], [0.019, 3.11, 23.703], [7.017, 0.671, 23.763], [1.769, 3.073, 21.748], [7.021, 9.109, 20.033], [0.028, 4.512, 20.072], [3.519, 5.921, 23.761], [4.113, 5.608, 17.549], [8.767, 8.323, 21.752], [5.27, 0.347, 21.944], [8.386, 6.978, 16.169], [4.036, 7.088, 19.706], [5.267, 5.598, 21.945], [5.141, 8.254, 17.535], [7.018, 9.734, 22.238], [2.481, 4.615, 14.992], [1.77, 7.068, 23.332], [5.137, 1.92, 19.561], [0.414, 2.648, 15.32], [3.692, 3.838, 16.42], [8.767, 0.347, 21.949], [5.249, 3.374, 18.229], [5.269, 1.819, 23.332], [8.698, 8.437, 17.348], [8.768, 1.819, 23.333], [5.268, 7.069, 23.334], [7.016, 5.922, 23.758], [3.324, 9.612, 20.205], [8.834, 1.946, 19.745], [6.951, 1.673, 20.205], [0.019, 0.671, 23.759], [1.769, 1.82, 23.332], [1.785, 3.966, 17.545], [8.638, 3.388, 18.457], [5.186, 6.726, 16.162], [7.017, 4.484, 22.233], [0.244, 9.524, 20.156], [0.019, 4.484, 22.233], [5.054, 0.257, 18.533], [7.009, 5.104, 20.038], [9.674, 5.501, 17.034], [8.891, 8.921, 19.269], [1.771, 5.598, 21.942], [0.517, 4.445, 15.772], [3.514, 8.362, 23.704], [8.767, 3.073, 21.75], [1.693, 3.463, 19.484], [9.76, 5.893, 12.174], [1.764, 2.094, 13.496], [1.949, 9.449, 18.03], [8.975, 7.638, 14.228], [8.933, 4.327, 14.603], [3.902, 2.018, 15.674], [3.028, 1.849, 19.481], [7.596, 9.699, 13.784], [0.595, 6.205, 14.448], [2.574, 7.804, 10.048], [7.293, 3.491, 16.473], [1.749, 7.688, 19.599], [7.133, 5.915, 17.466], [8.898, 0.309, 18.728], [3.764, 10.001, 16.333], [5.222, 2.53, 13.639], [2.604, 6.632, 13.613]]}, "structure_after_r2SCAN": {"cell_angstrom": [10.5, 10.5, 29.0], "elements": "Si O O O O O O O O O Si Si O Si O O O O O Si O O Si Si Si O O Si O O O O O Si Si Si Si O O O Si O Si O O Si O Si O O O O O O O Si Si O O Si O Si Si O O Si O O O O O Si Hf Hf O Hf Hf O O O Hf O Hf O O O O O O O O O O O Hf Hf O O O O O O O O O O O Hf O O O Hf O Hf Hf O Hf O O Hf O Hf Hf O O Hf O O Hf O O Hf Hf O Hf O O O Hf O Hf O O Hf O Sr O O O O O Sr O Sr Sr Y O O Sr Sr Y", "tags": "01001000000011111010000110011010001111010101011010101011001001100001111011121212221222222221112211222112122112121211121212221112211121211112122111111111111111111", "positions_angstrom": [[1.001, 0.464, 6.235], [0.685, 9.467, 10.198], [0.733, 9.462, 5.608], [10.414, 1.648, 5.894], [3.432, 8.313, 12.024], [9.079, 9.995, 8.572], [3.467, 5.588, 7.447], [7.79, 6.24, 5.247], [2.524, 7.428, 5.622], [0.857, 7.606, 7.56], [3.625, 1.691, 6.699], [9.263, 5.832, 5.83], [9.624, 2.611, 12.432], [4.458, 9.552, 12.031], [7.564, 2.117, 14.138], [7.35, 3.915, 12.31], [7.022, 6.434, 11.595], [1.061, 4.887, 7.796], [1.593, 0.055, 12.501], [0.24, 6.236, 8.19], [2.949, 3.075, 7.185], [9.174, 3.035, 7.926], [0.988, 7.881, 5.957], [6.873, 4.895, 11.13], [0.389, 5.417, 11.03], [4.939, 6.402, 5.299], [7.831, 2.153, 5.869], [9.71, 2.541, 10.812], [0.235, 6.469, 9.748], [4.55, 7.909, 7.379], [4.923, 2.172, 9.868], [6.599, 3.22, 7.926], [0.977, 0.293, 7.841], [2.572, 4.368, 8.06], [8.448, 3.272, 13.426], [0.025, 0.037, 9.163], [10.108, 7.064, 13.172], [7.629, 8.801, 10.312], [10.41, 6.859, 5.237], [5.918, 8.745, 12.096], [3.802, 6.824, 6.414], [8.21, 2.383, 10.152], [9.294, 2.764, 6.303], [7.705, 4.783, 9.711], [5.089, 1.95, 6.031], [6.531, 7.81, 10.956], [3.044, 4.108, 9.55], [7.906, 3.385, 8.904], [3.464, 3.012, 11.93], [3.947, 0.714, 7.932], [4.638, 0.156, 13.161], [9.305, 6.053, 7.454], [0.048, 1.411, 10.028], [6.349, 5.993, 7.409], [1.878, 5.704, 11.51], [4.131, 3.435, 10.578], [7.565, 9.588, 8.903], [6.233, 4.165, 5.472], [9.411, 10.135, 12.152], [6.339, 5.727, 5.802], [6.504, 0.295, 8.677], [4.957, 0.684, 9.242], [0.41, 9.692, 11.933], [2.498, 0.951, 5.787], [7.126, 8.416, 7.884], [6.422, 2.822, 6.34], [9.533, 4.225, 5.577], [-0.008, 3.944, 10.46], [5.525, 7.355, 9.7], [5.313, 4.551, 10.831], [4.45, 10.113, 10.378], [5.906, 7.376, 8.114], [1.509, 0.462, 18.948], [4.76, 5.607, 18.941], [6.657, 7.758, 14.91], [8.492, 7.329, 22.886], [4.87, 9.1, 18.988], [1.489, 8.583, 21.302], [9.67, 7.332, 18.981], [1.492, 0.609, 21.497], [3.241, 9.996, 21.786], [4.991, 8.584, 21.304], [8.615, 5.585, 18.646], [-0.255, 6.179, 23.31], [3.241, 3.372, 23.257], [8.492, 5.857, 21.5], [-0.258, 8.619, 23.259], [4.99, 3.333, 21.301], [6.738, 3.371, 23.256], [6.741, 8.622, 23.262], [3.243, 0.932, 23.31], [3.689, 7.711, 14.862], [3.186, 4.651, 19.695], [5.115, 4.786, 15.038], [3.242, 4.744, 21.786], [-0.258, 9.994, 21.788], [0.648, 8.09, 12.42], [0.196, 2.039, 19.149], [-0.258, 3.371, 23.255], [6.741, 0.932, 23.315], [1.492, 3.334, 21.301], [6.772, 9.344, 19.589], [-0.191, 4.771, 19.651], [3.242, 6.182, 23.313], [3.959, 5.802, 17.155], [8.491, 8.584, 21.304], [4.994, 0.608, 21.496], [8.331, 7.124, 15.794], [3.744, 7.324, 19.285], [4.99, 5.858, 21.497], [5.07, 8.403, 17.182], [6.741, 9.994, 21.79], [2.299, 4.634, 14.648], [1.493, 7.329, 22.884], [4.875, 2.102, 19.172], [0.184, 2.74, 15.126], [3.559, 3.99, 16.114], [8.491, 0.607, 21.501], [5.011, 3.552, 17.843], [4.992, 2.079, 22.884], [8.559, 8.682, 16.864], [8.491, 2.08, 22.886], [4.991, 7.329, 22.886], [6.74, 6.183, 23.31], [3.036, 9.841, 19.755], [8.576, 2.131, 19.36], [6.687, 1.856, 19.818], [-0.258, 0.932, 23.311], [1.493, 2.081, 22.884], [1.647, 4.15, 17.192], [8.402, 3.615, 18.136], [5.168, 6.868, 15.838], [6.74, 4.745, 21.786], [-0.018, 9.775, 19.679], [-0.257, 4.745, 21.785], [4.791, 0.456, 18.114], [6.726, 5.343, 19.628], [9.579, 5.696, 16.766], [8.63, 9.179, 18.792], [1.494, 5.859, 21.494], [0.356, 4.551, 15.538], [3.238, 8.623, 23.256], [8.491, 3.333, 21.302], [1.431, 3.646, 19.117], [9.748, 5.903, 12.069], [1.759, 2.145, 13.493], [1.721, 9.612, 17.55], [8.918, 7.8, 13.89], [8.829, 4.479, 14.431], [3.732, 2.156, 15.37], [2.773, 2.049, 19.096], [7.667, 9.915, 13.717], [0.513, 6.379, 14.325], [2.556, 7.832, 9.975], [7.096, 3.644, 16.21], [1.467, 7.912, 19.171], [7.026, 6.094, 17.053], [8.608, 0.56, 18.239], [3.663, 10.079, 15.861], [5.219, 2.544, 13.478], [2.564, 6.614, 13.47]]}, "run_times": ["melt and quench of 2 cells with the learned potential PET-MAD, 64 runs (161 atoms): 2,506 to 7,075 s each on 4 vCPUs (AMD EPYC, Intel Xeon).", "r²SCAN relaxation, 128 runs (161 atoms): 135 to 1,122 s each on 16 vCPUs (AMD EPYC, Intel Xeon).", "HSE06 single point, 4 runs (161 atoms): 545 to 1,214 s each on 16 vCPUs (AMD EPYC, Intel Xeon)."]}